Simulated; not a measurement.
{"formula": "HfTiF6", "space_group": "R-3m", "property": "Bader charges", "method": {"name": "r²SCAN+U (U = 1.4 eV on Ti), with Bader's analysis of the density", "program": "our DFT code", "known_error": "In our tests on over 100 crystals, our DFT code's and VASP's mean charges of an element differed by 0.01 e in the median, and by about 0.3 e at most, in perchlorates, where our DFT code's match a calculation with all the electrons."}, "notes": ["A Bader charge is not an oxidation state: in a salt it's usually smaller, and in an alloy it also counts how the atoms share the space.", "Our own script averages the atoms' charges, and gives any maximum of the density on a bond between two like atoms of a non-metal or metalloid to those atoms.", "The values leave out spin–orbit coupling.", "The remaining notes are on the crystal's structure and ground state.", "In our tests on five chlorides and bromides, the gap in r²SCAN with a U was up to 1.5 eV too narrow. We have tested no fluoride, whose gap may be several eV too narrow.", "r²SCAN+U can choose the wrong magnetic order, or give one to a crystal that really has none.", "With a U, an order of the d orbitals can distort a crystal far more than it really does."], "structure": {"cell": {"a": 5.86, "c": 14.165}, "sites": [["Hf", "3a", 0, 0, 0], ["Ti", "3b", 0, 0, 0.5], ["F", "18h", 0.1611, 0.8389, 0.0815]], "relaxed_in": "r²SCAN+U (U = 1.4 eV on Ti)", "starting_structure": "a calculated one from the Materials Cloud three-dimensional crystals database, as copied in the data set Massive Atomic Diversity"}, "values": {"mean_charges_e": {"Hf": 2.92, "Ti": 1.74, "F": -0.78}, "mean_basin_volumes_Å3": {"Hf": 9.8, "Ti": 11.1, "F": 16.9}}, "ground_state": {"method": "r²SCAN+U", "program": "our DFT code", "energy_above_hull_meV_per_atom": 33, "magnetic_order": "antiferromagnetic"}, "notes_on_the_results": {"notes": ["The basins leave out 13% of the cell, where the density is under 0.001 electrons per bohr³.", "The remaining notes are on the crystal's structure and ground state.", "The crystal's structure is within 0.1 Å of space group Fm-3m.", "The crystal's relaxation began in space group Fm-3m with 8 atoms in the primitive cell, and didn't keep that symmetry."]}, "run_times": {"this_property": ["Our DFT code, r²SCAN+U single point with Bader charges (16 atoms, 200 k-points, spin-polarised): 38 s on 16 vCPUs (AMD EPYC)."]}}